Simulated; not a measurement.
{"formula": "LiSrTa2O6(OH)", "space_group": "Ama2", "property": "large polarons", "method": {"name": "r²SCAN, by Fröhlich's model and Feynman's solution of it, from the band masses, the Born charges and the vibrations at Γ", "program": "dft", "known_error": "In our tests on six simple semiconductors and halides, the electrons' coupling lay within 20% of the value that follows from measurements in five (listed by Devreese, arXiv:cond-mat/0004497) and was half of it in CuCl (whose measured phonon we took from memory), and holes, edges of d or f bands and compounds of Pb, Bi or Po weren't tested."}, "notes": ["Spin–orbit coupling is left out. Where an edge is made of the levels of Ta, other than s levels, it can change that carrier's mass severalfold, and the other values change with the mass.", "Masses are in electron masses, at the polar phonons' energy from each band edge, and α is the Fröhlich coupling. The model leaves out short-range forces, which can trap a carrier whatever its α.", "The remaining notes are on the crystal's structure and ground state.", "The gap in r²SCAN is typically 20 to 30% too narrow, by our tests."], "caution": "Some of these results are doubtful; see the notes after them.", "values": {"electron_frohlich_coupling": null, "electron_polaron_binding_meV": null, "electron_polaron_mass_m_e": null, "hole_frohlich_coupling": null, "hole_polaron_binding_meV": null, "hole_polaron_mass_m_e": null, "mean_longitudinal_polar_phonon_meV": null}, "structure": {"cell": {"a": 5.562, "b": 5.531, "c": 18.736}, "sites": [["Li", "4a", 0, 0, 0], ["Sr", "4b", 0.25, 0.2483, 0.2437], ["Ta", "4b", 0.25, 0.2489, 0.6316], ["Ta", "4b", 0.25, 0.2478, 0.8587], ["O", "4a", 0, 0, 0.1239], ["O", "4a", 0, 0, 0.346], ["O", "4a", 0, 0, 0.6433], ["O", "4a", 0, 0, 0.8323], ["O", "4b", 0.25, 0.2054, 0.9539], ["O", "4b", 0.25, 0.2311, 0.5242], ["O", "4b", 0.25, 0.2863, 0.7351], ["H", "4b", 0.25, 0.0777, 0.4992]], "relaxed_in": "r²SCAN", "starting_structure": "a calculated one from the Materials Cloud three-dimensional crystals database, as copied in the data set Massive Atomic Diversity"}, "ground_state": {"method": "r²SCAN", "program": "dft", "energy_above_hull_meV_per_atom": 19, "magnetic_order": "none"}, "notes_on_the_results": {"notes": ["A vibration at Γ is imaginary, at 50i cm⁻¹, so the crystal would distort. That vibration's kinetic energy is 97% O.", "ε∞ is 4.04. What follows is for the undistorted crystal, and leaves out any vibration that stays imaginary with the long wave's own field. By the others, 1/ε∞ − 1/ε₀, as a mean over directions, is 0.222. The longitudinal polar modes that screen most lie between 38 and 111 meV. Of all this, only ε∞ counts as a value.", "Electrons, at Γ: the conductivity mass is 0.49, and α uses ⟨√m⟩² = 0.68. Summed over the polar modes, α is 2.61, and with a mean phonon of 70 meV the length √(ħ/2mω) is 8.9 Å. The polaron is bound by 191 meV, and its mass is 1.2. With the band's anisotropy, the coupling is taken to add to the polaron's mass as α = 3.90 would in a round band. By direction and band, the masses run from about 0.30 to 19 or more, so one mass stands for them only roughly. None of these numbers for the electrons counts as a value, since the crystal would distort.", "Holes, at Γ: their bands are flat in some direction, so they have no mass, and the model doesn't apply."]}, "run_times": {"this_property": ["r²SCAN DFPT Γ-point phonons, permittivity and Born charges with their ground state (24 atoms, 75 k-points, further k-points of its own for the field's response): 1.7 min on 16 vCPUs (AMD EPYC).", "r²SCAN single point with band energies (24 atoms, 36 k-points, bands at 56 k-points): 15 s on 16 vCPUs (AMD EPYC).", "r²SCAN single point with band energies, 2 runs (24 atoms, 36 k-points, bands at 15 k-points): 21 to 22 s each on 4 vCPUs (AMD EPYC).", "Together these used 34 vCPU-minutes."]}}